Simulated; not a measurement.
{"formula": "CaAgVO4", "space_group": "Pnma", "property": "Seebeck coefficient against doping and temperature", "of": {"carriers": "holes"}, "method": {"name": "Boltzmann equation at a constant relaxation time, on HSE06's bands with spin–orbit coupling, as our own script fitted them to its levels and r²SCAN's", "program": "The DFT code and BoltzTraP2 26.3.1", "known_error": "In our only tests with gaps over 1 eV in r²SCAN, on three oxides and TiCoSb, whose gaps reach 2.2 eV, it fell short of all 14 measured coefficients, typically by a third. Our checks add no k-points between the lines that a note describes, so a value can occasionally be off by several times what they show, above all where many bands cross near an edge, as in a supercell."}, "notes": ["Each mass is that of one parabolic band with as many holes and the same conductivity or Seebeck coefficient.", "The values without an axis are for grains of all orientations side by side.", "While one sign of carrier conducts, the coefficient depends on how the relaxation time changes with energy, and not on its length. The second set of values has scattering in proportion to the density of states, which in doped crystals missed measurements by more, nearly always falling short, and sometimes had the wrong sign.", "Doping only moves the Fermi level in the static crystal's bands, which is crude at 10²¹ per cm³. Phonon drag and polarons are left out, and whether the crystal can be so doped or so heated isn't calculated.", "The remaining notes are on the crystal's structure and ground state.", "r²SCAN puts Cu's and Ag's filled d levels too high, so such a compound's gap is typically 0.8 to 1.5 eV too narrow, and can close."], "caution": "Some of these results are doubtful; see the notes after them.", "structure": {"cell": {"a": 7.035, "b": 5.896, "c": 9.346}, "sites": [["Ag", "4c", 0.2166, 0.25, 0.062], ["Ca", "4c", 0.4988, 0.25, 0.7651], ["V", "4c", 0.2417, 0.25, 0.3967], ["O", "4c", 0.0316, 0.25, 0.4844], ["O", "4c", 0.4191, 0.25, 0.5207], ["O", "8d", 0.2434, 0.509, 0.79]], "relaxed_in": "r²SCAN", "starting_structure": "a calculated one from the Materials Cloud three-dimensional crystals database, as copied in the data set Massive Atomic Diversity"}, "values": {"net_doping_per_cm3": [1e+18, 1e+19, 1e+20, 1e+21], "seebeck_coefficient_microvolt_per_K": {"300 K": [688, 490, 298, 133], "600 K": [778, 579, 382, 189], "900 K": [812, 614, 415, 218]}, "seebeck_coefficient_with_scattering_by_density_of_states_microvolt_per_K": {"300 K": [606, 408, 218, 87], "600 K": [727, 529, 334, 162], "900 K": [788, 590, 393, 206]}, "seebeck_coefficient_by_axis_microvolt_per_K": {"a": {"300 K": [683, 485, 292, 127], "600 K": [770, 571, 374, 182], "900 K": [805, 607, 409, 212]}, "b": {"300 K": [712, 515, 321, 148], "600 K": [795, 597, 399, 204], "900 K": [827, 628, 430, 231]}, "c": {"300 K": [686, 488, 297, 136], "600 K": [781, 583, 385, 194], "900 K": [814, 616, 418, 220]}}, "conductivity_over_relaxation_time_1e18_per_ohm_m_s": {"300 K": [0.015, 0.15, 1.4, 13], "600 K": [0.013, 0.13, 1.2, 12], "900 K": [0.011, 0.11, 1.1, 11]}, "conductivity_over_relaxation_time_by_axis_1e18_per_ohm_m_s": {"a": {"300 K": [0.023, 0.23, 2.3, 20], "600 K": [0.019, 0.19, 1.9, 17], "900 K": [0.016, 0.16, 1.6, 15]}, "b": {"300 K": [0.0056, 0.056, 0.56, 5.9], "600 K": [0.0057, 0.057, 0.57, 5.7], "900 K": [0.0054, 0.054, 0.54, 5.3]}, "c": {"300 K": [0.015, 0.15, 1.5, 14], "600 K": [0.013, 0.13, 1.3, 12], "900 K": [0.012, 0.12, 1.2, 11]}}, "fermi_level_below_the_valence_band_top_eV": {"300 K": [-0.14, -0.08, -0.01, 0.07], "600 K": [-0.34, -0.22, -0.1, 0.04], "900 K": [-0.56, -0.38, -0.2, -0.01]}, "conductivity_mass_in_electron_masses": {"300 K": [1.9, 1.9, 2.0, 2.1], "600 K": [2.3, 2.3, 2.3, 2.4], "900 K": [2.5, 2.5, 2.6, 2.7]}, "seebeck_mass_in_electron_masses": {"300 K": [4.5, 4.5, 4.6, 5.2], "600 K": [4.5, 4.5, 4.5, 4.4], "900 K": [3.9, 3.9, 3.9, 3.7]}, "highest_power_factor_over_relaxation_time_1e10_W_per_m_K2_s": {"300 K": 24, "600 K": 42, "900 K": 50}, "doping_at_that_power_factor_per_cm3": {"300 K": 9e+20, "600 K": 1e+21, "900 K": 1e+21}, "seebeck_coefficient_at_that_power_factor_microvolt_per_K": {"300 K": 141, "600 K": 189, "900 K": 218}, "gap_of_these_bands_eV": 3.71}, "ground_state": {"method": "r²SCAN", "program": "dft", "energy_above_hull_meV_per_atom": 0, "magnetic_order": "none"}, "notes_on_the_results": {"notes": ["The bands are r²SCAN's, corrected by a fit to HSE06's own levels at 48 k-points. Near the edges the fit misses a point that is left out of it by about 7 meV, on average.", "The bands have a gap of 3.71 eV, against a gap of 2.49 eV in r²SCAN with spin–orbit coupling.", "Within 0.3 eV of their top, the valence bands have maxima at a point near k = (0.37, 0, 0) (2 valleys), at a point near k = (0.38, 0.5, 0.5) (2 valleys, 0.08 eV lower) and at the zone-boundary point k = (0.5, 0.5, 0.5) (one valley, shared by 2 bands, 0.14 eV lower). Here k is in the reciprocal axes of the conventional cell. Valleys with a barrier of under 15 meV between them count as one. Where two bands cross, the interpolation can make the crossing look like a valley.", "The sums count the calculated bands' states within 1.2 eV of the band edges, with BoltzTraP2's limit on the Fermi function's argument (fd._FD_XMAX) set to 60. For the second set, our script finds the mean squared velocity at each energy in bins of 0.005 meV, on up to eight randomly shifted k-meshes.", "BoltzTraP2 interpolated the bands from 566 k-points that symmetry leaves distinct, and misses further points near the edges by about 1 meV. The crystal's lattice planes lie up to 9.3 Å apart, so each k-point near a band edge was put on a line of 12 across the zone, at right angles to those planes. As a check, the sums were repeated with lines of half as many, and with a Fourier series that is smoother from one line to the next, each time with other random shifts. That changes the given tables of Seebeck coefficients and conductivities by 3% or less, with a coefficient's size taken as at least 86 μV/K and at most 500.", "The highest power factor is sought among the dopings of 10¹⁷ to 10²¹ per cm³ that give the coefficient the carriers' own sign, and leave the Fermi level within 0.5 eV of the gap. At 600 and 900 K it is still rising at one of those limits."]}, "run_times": {"this_property": ["r²SCAN+SOC single point with band energies, 10 runs (28 atoms, 24 k-points): from 15 s (bands at 4 k-points) to 93 s (bands at 52 k-points) on 16 vCPUs (AMD EPYC), summing to 8.7 min.", "Gaussian-process model of a hybrid's correction to the bands, 4 runs: 2 to 3 s each on 4 vCPUs (AMD EPYC), summing to 10 s.", "HSE06+SOC single point with band energies, 7 runs (28 atoms, 12 k-points, bands at 6 k-points, light settings): 70 to 99 s each on 32 vCPUs (AMD EPYC), summing to 11 min.", "r²SCAN+SOC single point with band energies, 6 runs (28 atoms, 24 k-points): from 73 s (bands at 53 k-points) to 98 s (bands at 54 k-points) on 16 vCPUs (Intel Xeon), summing to 8.6 min.", "BoltzTraP2, band interpolation and Boltzmann transport, 3 runs (28 atoms, 19 bands): from 27 s to 39 s (both of those: 566 irreducible k-points) on 4 vCPUs (AMD EPYC), summing to 98 s.", "BoltzTraP2, band interpolation and search for valleys (28 atoms, 19 bands, 251 irreducible k-points): 7 s on 4 vCPUs (AMD EPYC).", "Together these used 10 vCPU-hours."]}}